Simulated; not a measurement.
{"formula": "ZrSe2", "space_group": "P-3m1", "property": "Seebeck coefficient against doping and temperature", "of": {"carriers": "holes"}, "method": {"name": "Boltzmann equation at a constant relaxation time, on r²SCAN's bands with spin–orbit coupling and without rVV10", "program": "The DFT code and BoltzTraP2 26.3.1", "known_error": "In our tests on 18 doped crystals with gaps under 1 eV in r²SCAN, it missed 76 measured coefficients by 24 μV/K in the median, and nine in ten by under 100."}, "notes": ["BoltzTraP2 interpolated the bands from 311 k-points that symmetry leaves distinct, and misses further points near the edges by about 1 meV.", "Each mass is that of one parabolic band with as many holes and the same conductivity or Seebeck coefficient. Those are of the holes alone, and count the undoped crystal's own among them.", "The values without an axis are for grains of all orientations side by side.", "While one sign of carrier conducts, the coefficient depends on how the relaxation time changes with energy, and not on its length. The second set of values has scattering in proportion to the density of states, which in doped crystals missed measurements by more, nearly always falling short, and sometimes had the wrong sign.", "The highest power factor is sought among the dopings of 10¹⁷ to 10²¹ per cm³ that give the coefficient the carriers' own sign, and leave the Fermi level within 0.5 eV of the gap.", "Doping only moves the Fermi level in the static crystal's bands, which is crude at 10²¹ per cm³. Phonon drag and polarons are left out, and whether the crystal can be so doped or so heated isn't calculated."], "caution": "Some of these results are doubtful; see the notes after them.", "structure": {"cell": {"a": 3.788, "c": 6.183}, "sites": [["Zr", "1a", 0, 0, 0], ["Se", "2d", "1/3", "2/3", 0.2537]], "relaxed_in": "r²SCAN+rVV10", "starting_structure": "a calculated one from the Materials Project"}, "values": {"net_doping_per_cm3": [1e+18, 1e+19, 1e+20, 1e+21], "seebeck_coefficient_microvolt_per_K": {"300 K": [479, 288, 128, 33], "600 K": [238, 381, 205, 66], "900 K": [10, 172, 249, 97]}, "seebeck_coefficient_with_scattering_by_density_of_states_microvolt_per_K": {"300 K": [383, 200, 79, 16], "600 K": [354, 310, 144, 33], "900 K": [189, 252, 189, 51]}, "seebeck_coefficient_by_axis_microvolt_per_K": {"a": {"300 K": [502, 310, 140, 37], "600 K": [104, 394, 221, 73], "900 K": [-102, 87, 262, 107]}, "c": {"300 K": [461, 271, 115, 25], "600 K": [450, 367, 185, 51], "900 K": [308, 336, 230, 76]}}, "conductivity_over_relaxation_time_1e18_per_ohm_m_s": {"300 K": [0.054, 0.54, 5.2, 43], "600 K": [0.11, 0.52, 5.0, 42], "900 K": [0.85, 0.98, 4.8, 41]}, "conductivity_over_relaxation_time_by_axis_1e18_per_ohm_m_s": {"a": {"300 K": [0.035, 0.36, 4.0, 43], "600 K": [0.097, 0.41, 4.1, 42], "900 K": [0.92, 0.97, 4.2, 41]}, "c": {"300 K": [0.091, 0.88, 7.6, 44], "600 K": [0.12, 0.73, 6.7, 43], "900 K": [0.7, 1.0, 5.9, 40]}}, "undoped_seebeck_coefficient_microvolt_per_K": {"300 K": -4, "600 K": -7, "900 K": -12}, "undoped_seebeck_coefficient_with_scattering_by_density_of_states_microvolt_per_K": {"300 K": 470, "600 K": 245, "900 K": 177}, "undoped_seebeck_coefficient_by_axis_microvolt_per_K": {"a": {"300 K": -344, "600 K": -174, "900 K": -125}, "c": {"300 K": 613, "600 K": 379, "900 K": 301}}, "undoped_conductivity_over_relaxation_time_1e18_per_ohm_m_s": {"300 K": 0.00026, "600 K": 0.091, "900 K": 0.84}, "undoped_conductivity_over_relaxation_time_by_axis_1e18_per_ohm_m_s": {"a": {"300 K": 0.00026, "600 K": 0.095, "900 K": 0.93}, "c": {"300 K": 0.00028, "600 K": 0.082, "900 K": 0.67}}, "undoped_carriers_of_each_sign_per_cm3": {"300 K": 2500000000000000.0, "600 K": 9.4e+17, "900 K": 9.3e+18}, "fermi_level_below_the_valence_band_top_eV": {"300 K": [-0.07, 0.0, 0.09, 0.33], "600 K": [-0.18, -0.09, 0.05, 0.32], "900 K": [-0.19, -0.16, 0.0, 0.3]}, "conductivity_mass_in_electron_masses": {"300 K": [0.52, 0.53, 0.54, 0.65], "600 K": [0.55, 0.55, 0.56, 0.67], "900 K": [0.59, 0.59, 0.6, 0.69]}, "seebeck_mass_in_electron_masses": {"300 K": [0.89, 0.93, 1.1, 1.1], "600 K": [1.0, 1.0, 1.1, 1.1], "900 K": [1.1, 1.1, 1.1, 1.2]}, "highest_power_factor_over_relaxation_time_1e10_W_per_m_K2_s": {"300 K": 8.6, "600 K": 24, "900 K": 42}, "doping_at_that_power_factor_per_cm3": {"300 K": 1e+20, "600 K": 3e+20, "900 K": 5e+20}, "seebeck_coefficient_at_that_power_factor_microvolt_per_K": {"300 K": 117, "600 K": 135, "900 K": 142}, "gap_of_these_bands_eV": 0.48}, "ground_state": {"method": "r²SCAN+rVV10", "program": "dft", "energy_above_hull_meV_per_atom": 0, "magnetic_order": "none"}, "notes_on_the_results": {"notes": ["The undoped crystal's own electrons and holes change the coefficient by 10 μV/K or more up to 10¹⁹ per cm³ at 600 K and up to 10¹⁹ at 900 K, and the second set's often at heavier doping and lower temperature too. Those values hang on the gap, and on giving electrons and holes the same relaxation time. r²SCAN usually makes a gap too narrow. HSE06 gives these bands a gap of 0.80 eV.", "The bands have a gap of 0.48 eV, against a gap of 0.61 eV without spin–orbit coupling.", "Within 0.3 eV of their top, the valence bands have maxima at Γ (one valley) and at Γ (one valley, 0.04 eV lower).", "The undoped values hang on the gap, and the coefficient above all on the assumption that electrons and holes have the same relaxation time. At 300, 600 and 900 K the two sets disagree even in its sign, so the bands alone don't settle it. At 300 K they hold only for a perfect crystal, since a real one's defects can outnumber so few carriers.", "The remaining notes are on the crystal's structure and ground state.", "At its size, the gap in r²SCAN+rVV10 is typically 20 to 40% too narrow, by our tests, and can be under half the real one."]}, "run_times": {"this_property": ["r²SCAN single point, 2 runs (3 atoms): 1 s (144 k-points) and 2 s (576 k-points) on 4 vCPUs (AMD EPYC).", "r²SCAN single point with band energies, 3 runs (3 atoms, 320 k-points): from 2 s (bands at 33 k-points) to 4 s (bands at 12 k-points) on 4 vCPUs, summing to 9 s.", "r²SCAN+SOC single point with band energies, 2 runs (3 atoms, 288 k-points): 17 s (bands at 69 k-points) and 24 s (bands at 126 k-points) on 4 vCPUs (AMD EPYC).", "r²SCAN+SOC single point with band energies (3 atoms, 288 k-points, bands at 156 k-points): 17 s on 16 vCPUs (AMD EPYC).", "BoltzTraP2, band interpolation and Boltzmann transport (3 atoms, 5 bands, 311 irreducible k-points): 7 s on 4 vCPUs (AMD EPYC).", "BoltzTraP2, band interpolation and search for valleys (3 atoms, 5 bands, 311 irreducible k-points): 5 s on 4 vCPUs (AMD EPYC).", "Together these used 8.9 vCPU-minutes."]}}